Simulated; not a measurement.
{"formula": "CaLa2Sc", "space_group": "P4/mmm", "property": "orbital make-up of the electronic states", "method": {"name": "r²SCAN, with Löwdin's projections of the states", "program": "our DFT code", "known_error": "In our tests on 61 crystals, our DFT code and VASP agreed within 0.05 eV on a centre and 1 point on a share nine times in ten, but another choice of orbitals often changes a share by 10 to 60% of itself, and typically moves a centre by 0.1 eV, or by 0.3 for an early metal's d and 0.7 for a metal's p."}, "notes": ["Our DFT code projects the states on free atoms' orbitals, made orthogonal by Löwdin's method, and our own script averages over energy, so counts and shares are approximate.", "A shell's centre is the mean energy of the middle 80% of its filled states, over all its element's atoms, and its marks are the means around their 10% and 90% points. Its count includes its share of the bonds, so a formally empty shell has one too.", "Energies are from the Fermi level, and states are counted down to −12 eV, or −17 for La 5d and Sc 3d. A shell may have gaps between its marks, so its centre is a mean and needn't be a level. Weight in a distant band can pull a mark far out, and the centre too.", "Densities of states are of both spins, and are converged to about 5%, except beside narrow peaks and in dips. Those at the Fermi level are averaged over about 0.1 eV, so beside a steep edge they take in its tail.", "The rest of the states lies in shells that aren't named, such as most elements' outer s, or in no orbital, as between the atoms. Most metals' empty p shells aren't projected on, so their neighbours' counts and shares take in part of that weight.", "The empty d shell of Ca is projected on for the shares, and not for the counts.", "The d shells of Ca, La and Sc are wide enough to take in part of the neighbours' states, so their weight in the filled states and at the Fermi level can be too high.", "The f shell of La is empty in the free atom, so its count is mixed in from other states, and its weight in the filled states and at the Fermi level depends much on the projection."], "caution": "The crystal's structure or ground state is in some doubt; see the notes after the results.", "structure": {"cell": {"a": 4.059, "c": 8.777}, "sites": [["Ca", "1a", 0, 0, 0], ["La", "2h", 0.5, 0.5, 0.2858], ["Sc", "1b", 0, 0, 0.5]], "relaxed_in": "r²SCAN", "starting_structure": "a calculated one from the Alexandria database"}, "values": {"filled_shells": {"La 5d": {"electrons_per_atom": 2.6, "centre_eV": -0.97, "lower_mark_eV": -1.9, "upper_mark_eV": -0.2}, "La 4f": {"electrons_per_atom": 0.1, "centre_eV": -0.59, "lower_mark_eV": -1.3, "upper_mark_eV": -0.1}, "Sc 3d": {"electrons_per_atom": 1.6, "centre_eV": -0.84, "lower_mark_eV": -1.6, "upper_mark_eV": -0.2}}, "states_at_the_fermi_level_per_eV_per_atom": 1.18, "mean_states_per_eV_per_atom_in_ranges_from_the_fermi_level": {"−1.5 to 0 eV": 1.25, "−0.3 to 0 eV": 1.01, "0 to 0.3 eV": 1.42, "0 to 1.5 eV": 1.99}, "shares_at_the_fermi_level_percent": {"La 5d": 50, "Sc 3d": 20, "Ca 3d": 12, "La 4f": 5, "the rest": 12}, "states_at_the_fermi_level_per_eV_per_atom_of_its_element": {"Ca 3d": 0.59, "La 5d": 1.19, "La 4f": 0.11, "Sc 3d": 0.96}}, "ground_state": {"method": "r²SCAN", "program": "our DFT code", "energy_above_hull_meV_per_atom": 76, "magnetic_order": "ferromagnetic"}, "notes_on_the_results": {"notes": ["Within 1.5 eV of the Fermi level the density of states, per eV and atom and averaged over about 0.1 eV, is highest (2.80) at +0.95 eV. It stays above half of that from +0.18 to +1.48 eV. Within 1.5 eV of the Fermi level it is lowest (0.59) at the lower end of that range.", "The remaining notes are on the crystal's structure and ground state.", "DFT often gives a metal weak moments that the real one lacks, so this one's may not be real."]}, "run_times": {"this_property": ["Our DFT code, r²SCAN single point with density of states, 6 runs (4 atoms, 2,048-point k-mesh for the density of states, spin-polarised): from 10 s (324 k-points) to 55 s (1,014 k-points) on 16 vCPUs, summing to 2.4 min.", "Of these, the runs added for the analysis of the shells (methods run: r²SCAN) used 21 vCPU-minutes.", "Of these, the runs added for the analysis of the Fermi level (methods run: r²SCAN) used 17 vCPU-minutes.", "A calculation may also rest on runs that weren't added for it."]}}